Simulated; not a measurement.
{"series": "H on the dangling bonds in a stack of Si₃N₄ on the polar faces of Al₀.₂₅Ga₀.₇₅N", "what_changes": "the site", "about": "These values are gathered from the members' own records, and the series may have further members that aren't given here. A pair of members is compared in the methods that have both. The methods disagree on it if two put it in opposite orders, each by more than any stated margin, and it's otherwise too close to tell if one is within that margin. Signs are counted likewise. A percentage is null where the mean size is within the margin. Agreement between methods doesn't show that they're right.", "quantities": [{"quantity": "the binding energy against the free atoms or radicals, in eV, with the Fermi level at mid-gap in Al₀.₂₅Ga₀.₇₅N", "methods_and_checks": ["Plane-wave PAW DFT, with waves that fade out about a cutoff of 510 eV and end at 561, the one k-point (¼, ¼, ¼) and 0.01 eV of Gaussian smearing. The meta-GGA r²SCAN and the screened hybrid HSE06 each relaxed all the atoms, at a fixed lattice. The learned potential PET-MAD proposed the forms. Each defect is in its lowest held charge, and a group such as OH is whole unless a note says otherwise. A layer's band edges are calculated apart, in the same functional on a k-mesh, and lined up by the potential at its inner atoms. They are the bulk material's, and lack a thin layer's confinement, though a monolayer's are those of the lone sheet. A crystal's have r²SCAN's shift from spin–orbit coupling, which nothing else has, and a glass's lie in the tails of its bands. Against 10 measured activation energies of H₂'s reaction with dangling bonds and of the H's loss, with zero-point terms, HSE06 was 0.35 eV off on average (16% of their size). That missed our marks, but beat predicting no change between like cases. The others' mean misses were: HISS 0.36 eV (17%), r²SCAN 0.39 eV (18%). At the Si and Ge of a channel, its barriers counted from H₂ in the gas were on average 0.33 eV too low (21%), and its energies to free an H atom 0.48 eV too high (18%). Some of the measured barriers count from H₂ dissolved in the oxide, which could move that first error by 0.1 eV (6%) either way. Those are all in Si, SiGe, SiC or SiO₂, and no other material's, passivant's or step's energy was checked. r²SCAN's anharmonic X–H stretches were on average 2.6% from 12 measured ones, some of them on free surfaces. That failed our check, as it did no better between like cases than predicting no change. Against 10 measured levels of dangling bonds at Si and SiC under SiO₂, HSE06 was 0.58 eV off on average (28% of the gap). That failed our check, as it did no better between like cases than predicting no change. On Si its +1/0 levels were on average 0.31 eV too low (28%), and its 0/−1 levels 0.13 eV too high (12%). On SiC those of a C adatom over a second-layer C, which may not be the measured centre, were 2.01 eV too high (62%). On the hollow site, which was tried afterwards, its +1/0 level was 0.43 eV too low (13%), and its 0/−1 level 0.92 eV too high (28%). Against 46 measured levels of main-group defects in bulk crystals, placed in the middle of such stacks' channels, HSE06 gave a value for 43, and was 0.13 eV off on average (7% of the gap). That missed our marks, but beat predicting no change between like cases. Against 24 measured levels of transition metals placed likewise, HSE06 was 0.18 eV off on average (13% of the gap). That passed our check. Against 9 measured levels in insulators, which are less surely assigned, HSE06 gave a value for 7, and was 0.54 eV off on average (8% of the insulator's calculated gap), mostly too low. That missed our marks, but beat predicting no change between like cases. Against 36 measured valence offsets at insulators, HSE06 was 0.73 eV off on average (36% of their size), mostly too low. That missed our marks, but beat predicting no change between like cases. HSE06's isotropic hyperfine couplings were a median of 22% from 9 measured ones. That missed our marks, but beat predicting no change between like cases. For Si₃N₄ on the polar faces of Al₀.₂₅Ga₀.₇₅N, the HSE06 barrier for holes from Al₀.₂₅Ga₀.₇₅N into amorphous Si₃N₄, at its (0001) face, is 0.83 eV (19% of the latter layer's calculated gap) under one laboratory's measurement. For Si₃N₄ on the polar faces of Al₀.₂₅Ga₀.₇₅N, the HSE06 barrier for electrons from Al₀.₂₅Ga₀.₇₅N into amorphous Si₃N₄, at its (0001) face, is 0.70 eV (94%) over one laboratory's measurement. At the nitride's K centre (a dangling bond on Si with three N behind it), HSE06 had the neutral's spin on that Si, as measured, at 6 of 6 sites, and the measured negative U at 2 of 6 sites (with no value at 1). The mean of its two levels was 1.22 eV too low (27% of the gap). This is no independent check. "], "members": [{"member": "a dangling bond on Al, backed by three N, at H159, 0.7 Å into the Al₀.₂₅Ga₀.₇₅N from interface 1, the metal face, (0001), of Al₀.₂₅Ga₀.₇₅N under Si₃N₄", "note": "At mid-gap HSE06 has the charge +1 when bare, and 0 with the passivant. At the valence edge the capped site is only metastable, as HSE06 puts it 3.62 eV over the bare defect and a separate proton. The energies given are the capped site's, and no form with the H as a proton beside the bare defect is counted.", "HSE06": 2.26, "HISS": 2.34, "r²SCAN": 2.58}, {"member": "a dangling bond on Ga, backed by three N, at H160, 0.6 Å into the Al₀.₂₅Ga₀.₇₅N from interface 1, the metal face, (0001), of Al₀.₂₅Ga₀.₇₅N under Si₃N₄", "note": "At mid-gap HSE06 has the charge +1 when bare, and 0 with the passivant. At the valence edge the capped site is only metastable, as HSE06 puts it 3.43 eV over the bare defect and a separate proton. The energies given are the capped site's, and no form with the H as a proton beside the bare defect is counted. Bare: In HSE06's charge −1 every held start rebonded, so that the defect left the site at which it was made, or spread into the glass. A level to a charge that stayed includes that rearrangement, which needn't be undone when the carrier returns.", "HSE06": 2.46, "HISS": 2.5, "r²SCAN": 2.8}, {"member": "a dangling bond on N, backed by three Ga, at H174, 1.0 Å into the Al₀.₂₅Ga₀.₇₅N from interface 2, the N face, (000-1), of Al₀.₂₅Ga₀.₇₅N under Si₃N₄", "note": "At mid-gap HSE06 has the charge −1 when bare, and 0 with the passivant.", "HSE06": 4.46, "HISS": 4.53, "r²SCAN": 4.28}, {"member": "a dangling bond on N, backed by two Al and one Ga, at H162, 1.0 Å into the Al₀.₂₅Ga₀.₇₅N from interface 2, the N face, (000-1), of Al₀.₂₅Ga₀.₇₅N under Si₃N₄", "note": "At mid-gap HSE06 has the charge −1 when bare, and 0 with the passivant.", "HSE06": 4.41, "HISS": 4.46, "r²SCAN": 4.25}, {"member": "a dangling bond on N, backed by two Ga and one Al, at H161, 1.0 Å into the Al₀.₂₅Ga₀.₇₅N from interface 2, the N face, (000-1), of Al₀.₂₅Ga₀.₇₅N under Si₃N₄", "note": "At mid-gap HSE06 has the charge −1 when bare, and 0 with the passivant. At the valence edge the capped site is only metastable, as HSE06 puts it 1.91 eV over the bare defect and a separate proton. The energies given are the capped site's, and no form with the H as a proton beside the bare defect is counted. Bare: In HSE06's charge +1 and −1 every held start rebonded, so that the defect left the site at which it was made, or spread into the glass. A level to a charge that stayed includes that rearrangement, which needn't be undone when the carrier returns. Bare: In r²SCAN charge 0 lies 0.50 eV lower, by its relaxation alone, once the defect has moved to a site nearby, which isn't counted here. Bare: In HSE06's charge +1 the stack's own anions have bonded to each other (N173–N237), which takes two holes. A level that makes such a bond may be the stack's own, and the search reaches it beside only some defects.", "HSE06": 3.45, "HISS": 3.59, "r²SCAN": 3.28}, {"member": "a dangling bond on N, backed by two Ga and one Al, at H163, 1.1 Å into the Al₀.₂₅Ga₀.₇₅N from interface 2, the N face, (000-1), of Al₀.₂₅Ga₀.₇₅N under Si₃N₄", "note": "At mid-gap HSE06 has the charge −1 when bare, and 0 with the passivant.", "HSE06": 4.54, "HISS": 4.59, "r²SCAN": 4.38}, {"member": "a dangling bond on N, backed by two Ga and one Al, at H164, 1.1 Å into the Al₀.₂₅Ga₀.₇₅N from interface 2, the N face, (000-1), of Al₀.₂₅Ga₀.₇₅N under Si₃N₄", "note": "At mid-gap HSE06 has the charge −1 when bare, and 0 with the passivant.", "HSE06": 4.6, "HISS": 4.64, "r²SCAN": 4.44}, {"member": "a dangling bond on N, backed by two Si and one Al, at H154, 1.1 Å into the amorphous Si₃N₄ from interface 1, the metal face, (0001), of Al₀.₂₅Ga₀.₇₅N under Si₃N₄", "note": "At mid-gap HSE06 has the charge −1 when bare, and 0 with the passivant. ", "HSE06": 3.75, "HISS": 3.8, "r²SCAN": 3.6}, {"member": "a dangling bond on N, backed by two Si and one Ga, at H152, 1.1 Å into the amorphous Si₃N₄ from interface 1, the metal face, (0001), of Al₀.₂₅Ga₀.₇₅N under Si₃N₄", "note": "At mid-gap HSE06 has the charge −1 when bare, and 0 with the passivant. ", "HSE06": 4.07, "HISS": 4.16, "r²SCAN": 3.92}, {"member": "a dangling bond on N, backed by two Si and one Ga, at H156, 1.3 Å into the amorphous Si₃N₄ from interface 1, the metal face, (0001), of Al₀.₂₅Ga₀.₇₅N under Si₃N₄", "note": "At mid-gap HSE06 has the charge −1 when bare, and 0 with the passivant. ", "HSE06": 3.88, "HISS": 3.94, "r²SCAN": 3.72}, {"member": "a dangling bond on N, backed by two Si and one Ga, at H158, 1.4 Å into the amorphous Si₃N₄ from interface 1, the metal face, (0001), of Al₀.₂₅Ga₀.₇₅N under Si₃N₄", "note": "At mid-gap HSE06 has the charge −1 when bare, and 0 with the passivant. With the passivant: In HSE06's charge +2 and +1 one of the stack's own H atoms has left its bond (Ga137–H160), which makes another defect. Its energy and levels include that reaction. ", "HSE06": 3.74, "HISS": 3.75, "r²SCAN": 3.58}, {"member": "a dangling bond on N, backed by two Si, at H170, 3.3 Å into the amorphous Si₃N₄ from interface 1, the metal face, (0001), of Al₀.₂₅Ga₀.₇₅N under Si₃N₄", "note": "At mid-gap HSE06 has the charge −1 when bare, and 0 with the passivant. Bare: In HSE06's charge −1 every held start rebonded, so that the defect left the site at which it was made, or spread into the glass. A level to a charge that stayed includes that rearrangement, which needn't be undone when the carrier returns.", "HSE06": 3.84, "HISS": 3.85, "r²SCAN": 3.71}, {"member": "a dangling bond on N, backed by two Si, at H172, 3.4 Å into the amorphous Si₃N₄ from interface 2, the N face, (000-1), of Al₀.₂₅Ga₀.₇₅N under Si₃N₄", "note": "At the valence edge the capped site is only metastable, as HSE06 puts it 1.62 eV over the bare defect and a separate proton. The energies given are the capped site's, and no form with the H as a proton beside the bare defect is counted. Bare: In HSE06's charge +1 every held start rebonded, so that the defect left the site at which it was made, or spread into the glass. A level to a charge that stayed includes that rearrangement, which needn't be undone when the carrier returns. Bare: In HSE06's charge +1 the defect's rebonding has left Si221 short of a bond, about 4 Å away and 1.0 Å into the amorphous Si₃N₄ from interface 2, the N face, (000-1), of Al₀.₂₅Ga₀.₇₅N under Si₃N₄. A carrier on such an atom counts as staying at the defect, but the place given and the model of the images don't follow it there. ", "HSE06": 4.41, "HISS": 4.51, "r²SCAN": 4.26}, {"member": "a dangling bond on N, backed by two Si, at H176, 2.6 Å into the amorphous Si₃N₄ from interface 2, the N face, (000-1), of Al₀.₂₅Ga₀.₇₅N under Si₃N₄", "note": "At mid-gap HSE06 has the charge +1 when bare, and 0 with the passivant. At the valence edge the capped site is only metastable, as HSE06 puts it 2.54 eV over the bare defect and a separate proton. The energies given are the capped site's, and no form with the H as a proton beside the bare defect is counted.", "HSE06": 3.9, "HISS": 4.1, "r²SCAN": 4.1}, {"member": "a dangling bond on N, backed by two Si, at H178, 5.3 Å into the amorphous Si₃N₄ from interface 1, the metal face, (0001), of Al₀.₂₅Ga₀.₇₅N under Si₃N₄", "note": "At mid-gap HSE06 has the charge +1 when bare, and 0 with the passivant. At the valence edge the capped site is only metastable, as HSE06 puts it 1.92 eV over the bare defect and a separate proton. The energies given are the capped site's, and no form with the H as a proton beside the bare defect is counted.", "HSE06": 4.32, "HISS": 4.42, "r²SCAN": 4.35}, {"member": "a dangling bond on N, backed by two Si, at H180, 4.6 Å into the amorphous Si₃N₄ from interface 2, the N face, (000-1), of Al₀.₂₅Ga₀.₇₅N under Si₃N₄", "note": "At mid-gap HSE06 has the charge −1 when bare, and 0 with the passivant. Bare: In HSE06's charge +1 every held start rebonded, so that the defect left the site at which it was made, or spread into the glass. A level to a charge that stayed includes that rearrangement, which needn't be undone when the carrier returns.", "HSE06": 4.47, "HISS": 4.53, "r²SCAN": 4.27}, {"member": "a dangling bond on N, backed by two Si, at H182, 5.4 Å into the amorphous Si₃N₄ from interface 1, the metal face, (0001), of Al₀.₂₅Ga₀.₇₅N under Si₃N₄", "note": "At the valence edge the capped site is only metastable, as HSE06 puts it 1.37 eV over the bare defect and a separate proton. The energies given are the capped site's, and no form with the H as a proton beside the bare defect is counted. With the passivant: r²SCAN has charge +1 lowest in part or all of the gap, and no HSE06 run of it stayed at the defect. So the other functionals' lowest held charges may not be the stable ones.", "HSE06": 4.76, "HISS": 4.89, "r²SCAN": 4.64}, {"member": "a dangling bond on N, backed by two Si, at H184, 1.8 Å into the amorphous Si₃N₄ from interface 2, the N face, (000-1), of Al₀.₂₅Ga₀.₇₅N under Si₃N₄", "note": "At mid-gap HSE06 has the charge −1 when bare, and 0 with the passivant.", "HSE06": 4.51, "HISS": 4.57, "r²SCAN": 4.34}, {"member": "a dangling bond on N, backed by two Si, at H186, 2.8 Å into the amorphous Si₃N₄ from interface 1, the metal face, (0001), of Al₀.₂₅Ga₀.₇₅N under Si₃N₄", "note": "At mid-gap HSE06 has the charge −1 when bare, and 0 with the passivant. ", "HSE06": 4.44, "HISS": 4.58, "r²SCAN": 4.27}, {"member": "a dangling bond on Si, backed by three N, at H166, 5.1 Å into the amorphous Si₃N₄ from interface 2, the N face, (000-1), of Al₀.₂₅Ga₀.₇₅N under Si₃N₄", "note": "At the valence edge the capped site is only metastable, as HSE06 puts it 2.43 eV over the bare defect and a separate proton. The energies given are the capped site's, and no form with the H as a proton beside the bare defect is counted.", "HSE06": 4.0, "HISS": 4.1, "r²SCAN": 4.02}, {"member": "a dangling bond on Si, backed by three N, at H168, 1.0 Å into the amorphous Si₃N₄ from interface 2, the N face, (000-1), of Al₀.₂₅Ga₀.₇₅N under Si₃N₄", "note": "At mid-gap HSE06 has the charge +1 when bare, and 0 with the passivant. At the valence edge the capped site is only metastable, as HSE06 puts it 3.88 eV over the bare defect and a separate proton. The energies given are the capped site's, and no form with the H as a proton beside the bare defect is counted.", "HSE06": 2.57, "HISS": 2.75, "r²SCAN": 2.86}], "agreement": {"margin": 0.05, "all methods": {"on_each_member's_sign": {"agree": 21, "disagree": 0}, "on_each_pair's_order": {"agree": 180, "disagree": 8, "too_close_to_tell": 22}}, "HISS against HSE06": {"on_each_member's_sign": {"agree": 21, "disagree": 0}, "on_each_pair's_order": {"agree": 189, "disagree": 0, "too_close_to_tell": 21}, "mean_difference": 0.0838, "mean_absolute_difference_as_percent_of_the_mean_size": 2.1, "mean_absolute_difference_in_changes_between_members_as_percent_of_their_mean_size": 7.5}, "r²SCAN against HSE06": {"on_each_member's_sign": {"agree": 21, "disagree": 0}, "on_each_pair's_order": {"agree": 184, "disagree": 8, "too_close_to_tell": 18}, "mean_difference": -0.0567, "mean_absolute_difference_as_percent_of_the_mean_size": 4.3, "mean_absolute_difference_in_changes_between_members_as_percent_of_their_mean_size": 23.0}}}, {"quantity": "the energy that passivation takes up, in eV, with atoms exchanged with their elements and the Fermi level at mid-gap in Al₀.₂₅Ga₀.₇₅N", "methods_and_checks": ["Plane-wave PAW DFT, with waves that fade out about a cutoff of 510 eV and end at 561, the one k-point (¼, ¼, ¼) and 0.01 eV of Gaussian smearing. The meta-GGA r²SCAN and the screened hybrid HSE06 each relaxed all the atoms, at a fixed lattice. The learned potential PET-MAD proposed the forms. Each defect is in its lowest held charge, and a group such as OH is whole unless a note says otherwise. A layer's band edges are calculated apart, in the same functional on a k-mesh, and lined up by the potential at its inner atoms. They are the bulk material's, and lack a thin layer's confinement, though a monolayer's are those of the lone sheet. A crystal's have r²SCAN's shift from spin–orbit coupling, which nothing else has, and a glass's lie in the tails of its bands. Against 10 measured activation energies of H₂'s reaction with dangling bonds and of the H's loss, with zero-point terms, HSE06 was 0.35 eV off on average (16% of their size). That missed our marks, but beat predicting no change between like cases. The others' mean misses were: HISS 0.36 eV (17%), r²SCAN 0.39 eV (18%). At the Si and Ge of a channel, its barriers counted from H₂ in the gas were on average 0.33 eV too low (21%), and its energies to free an H atom 0.48 eV too high (18%). Some of the measured barriers count from H₂ dissolved in the oxide, which could move that first error by 0.1 eV (6%) either way. Those are all in Si, SiGe, SiC or SiO₂, and no other material's, passivant's or step's energy was checked. r²SCAN's anharmonic X–H stretches were on average 2.6% from 12 measured ones, some of them on free surfaces. That failed our check, as it did no better between like cases than predicting no change. Against 10 measured levels of dangling bonds at Si and SiC under SiO₂, HSE06 was 0.58 eV off on average (28% of the gap). That failed our check, as it did no better between like cases than predicting no change. On Si its +1/0 levels were on average 0.31 eV too low (28%), and its 0/−1 levels 0.13 eV too high (12%). On SiC those of a C adatom over a second-layer C, which may not be the measured centre, were 2.01 eV too high (62%). On the hollow site, which was tried afterwards, its +1/0 level was 0.43 eV too low (13%), and its 0/−1 level 0.92 eV too high (28%). Against 46 measured levels of main-group defects in bulk crystals, placed in the middle of such stacks' channels, HSE06 gave a value for 43, and was 0.13 eV off on average (7% of the gap). That missed our marks, but beat predicting no change between like cases. Against 24 measured levels of transition metals placed likewise, HSE06 was 0.18 eV off on average (13% of the gap). That passed our check. Against 9 measured levels in insulators, which are less surely assigned, HSE06 gave a value for 7, and was 0.54 eV off on average (8% of the insulator's calculated gap), mostly too low. That missed our marks, but beat predicting no change between like cases. Against 36 measured valence offsets at insulators, HSE06 was 0.73 eV off on average (36% of their size), mostly too low. That missed our marks, but beat predicting no change between like cases. HSE06's isotropic hyperfine couplings were a median of 22% from 9 measured ones. That missed our marks, but beat predicting no change between like cases. For Si₃N₄ on the polar faces of Al₀.₂₅Ga₀.₇₅N, the HSE06 barrier for holes from Al₀.₂₅Ga₀.₇₅N into amorphous Si₃N₄, at its (0001) face, is 0.83 eV (19% of the latter layer's calculated gap) under one laboratory's measurement. For Si₃N₄ on the polar faces of Al₀.₂₅Ga₀.₇₅N, the HSE06 barrier for electrons from Al₀.₂₅Ga₀.₇₅N into amorphous Si₃N₄, at its (0001) face, is 0.70 eV (94%) over one laboratory's measurement. At the nitride's K centre (a dangling bond on Si with three N behind it), HSE06 had the neutral's spin on that Si, as measured, at 6 of 6 sites, and the measured negative U at 2 of 6 sites (with no value at 1). The mean of its two levels was 1.22 eV too low (27% of the gap). This is no independent check. "], "members": [{"member": "a dangling bond on Al, backed by three N, at H159, 0.7 Å into the Al₀.₂₅Ga₀.₇₅N from interface 1, the metal face, (0001), of Al₀.₂₅Ga₀.₇₅N under Si₃N₄", "note": "At mid-gap HSE06 has the charge +1 when bare, and 0 with the passivant. At the valence edge the capped site is only metastable, as HSE06 puts it 3.62 eV over the bare defect and a separate proton. The energies given are the capped site's, and no form with the H as a proton beside the bare defect is counted.", "HSE06": 0.0, "HISS": -0.08, "r²SCAN": -0.24}, {"member": "a dangling bond on Ga, backed by three N, at H160, 0.6 Å into the Al₀.₂₅Ga₀.₇₅N from interface 1, the metal face, (0001), of Al₀.₂₅Ga₀.₇₅N under Si₃N₄", "note": "At mid-gap HSE06 has the charge +1 when bare, and 0 with the passivant. At the valence edge the capped site is only metastable, as HSE06 puts it 3.43 eV over the bare defect and a separate proton. The energies given are the capped site's, and no form with the H as a proton beside the bare defect is counted. Bare: In HSE06's charge −1 every held start rebonded, so that the defect left the site at which it was made, or spread into the glass. A level to a charge that stayed includes that rearrangement, which needn't be undone when the carrier returns.", "HSE06": -0.19, "HISS": -0.24, "r²SCAN": -0.47}, {"member": "a dangling bond on N, backed by three Ga, at H174, 1.0 Å into the Al₀.₂₅Ga₀.₇₅N from interface 2, the N face, (000-1), of Al₀.₂₅Ga₀.₇₅N under Si₃N₄", "note": "At mid-gap HSE06 has the charge −1 when bare, and 0 with the passivant.", "HSE06": -2.19, "HISS": -2.27, "r²SCAN": -1.94}, {"member": "a dangling bond on N, backed by two Al and one Ga, at H162, 1.0 Å into the Al₀.₂₅Ga₀.₇₅N from interface 2, the N face, (000-1), of Al₀.₂₅Ga₀.₇₅N under Si₃N₄", "note": "At mid-gap HSE06 has the charge −1 when bare, and 0 with the passivant.", "HSE06": -2.15, "HISS": -2.2, "r²SCAN": -1.92}, {"member": "a dangling bond on N, backed by two Ga and one Al, at H161, 1.0 Å into the Al₀.₂₅Ga₀.₇₅N from interface 2, the N face, (000-1), of Al₀.₂₅Ga₀.₇₅N under Si₃N₄", "note": "At mid-gap HSE06 has the charge −1 when bare, and 0 with the passivant. At the valence edge the capped site is only metastable, as HSE06 puts it 1.91 eV over the bare defect and a separate proton. The energies given are the capped site's, and no form with the H as a proton beside the bare defect is counted. Bare: In HSE06's charge +1 and −1 every held start rebonded, so that the defect left the site at which it was made, or spread into the glass. A level to a charge that stayed includes that rearrangement, which needn't be undone when the carrier returns. Bare: In r²SCAN charge 0 lies 0.50 eV lower, by its relaxation alone, once the defect has moved to a site nearby, which isn't counted here. Bare: In HSE06's charge +1 the stack's own anions have bonded to each other (N173–N237), which takes two holes. A level that makes such a bond may be the stack's own, and the search reaches it beside only some defects.", "HSE06": -1.18, "HISS": -1.32, "r²SCAN": -0.95}, {"member": "a dangling bond on N, backed by two Ga and one Al, at H163, 1.1 Å into the Al₀.₂₅Ga₀.₇₅N from interface 2, the N face, (000-1), of Al₀.₂₅Ga₀.₇₅N under Si₃N₄", "note": "At mid-gap HSE06 has the charge −1 when bare, and 0 with the passivant.", "HSE06": -2.27, "HISS": -2.33, "r²SCAN": -2.04}, {"member": "a dangling bond on N, backed by two Ga and one Al, at H164, 1.1 Å into the Al₀.₂₅Ga₀.₇₅N from interface 2, the N face, (000-1), of Al₀.₂₅Ga₀.₇₅N under Si₃N₄", "note": "At mid-gap HSE06 has the charge −1 when bare, and 0 with the passivant.", "HSE06": -2.33, "HISS": -2.38, "r²SCAN": -2.11}, {"member": "a dangling bond on N, backed by two Si and one Al, at H154, 1.1 Å into the amorphous Si₃N₄ from interface 1, the metal face, (0001), of Al₀.₂₅Ga₀.₇₅N under Si₃N₄", "note": "At mid-gap HSE06 has the charge −1 when bare, and 0 with the passivant. ", "HSE06": -1.48, "HISS": -1.54, "r²SCAN": -1.27}, {"member": "a dangling bond on N, backed by two Si and one Ga, at H152, 1.1 Å into the amorphous Si₃N₄ from interface 1, the metal face, (0001), of Al₀.₂₅Ga₀.₇₅N under Si₃N₄", "note": "At mid-gap HSE06 has the charge −1 when bare, and 0 with the passivant. ", "HSE06": -1.81, "HISS": -1.9, "r²SCAN": -1.58}, {"member": "a dangling bond on N, backed by two Si and one Ga, at H156, 1.3 Å into the amorphous Si₃N₄ from interface 1, the metal face, (0001), of Al₀.₂₅Ga₀.₇₅N under Si₃N₄", "note": "At mid-gap HSE06 has the charge −1 when bare, and 0 with the passivant. ", "HSE06": -1.62, "HISS": -1.68, "r²SCAN": -1.39}, {"member": "a dangling bond on N, backed by two Si and one Ga, at H158, 1.4 Å into the amorphous Si₃N₄ from interface 1, the metal face, (0001), of Al₀.₂₅Ga₀.₇₅N under Si₃N₄", "note": "At mid-gap HSE06 has the charge −1 when bare, and 0 with the passivant. With the passivant: In HSE06's charge +2 and +1 one of the stack's own H atoms has left its bond (Ga137–H160), which makes another defect. Its energy and levels include that reaction. ", "HSE06": -1.47, "HISS": -1.49, "r²SCAN": -1.24}, {"member": "a dangling bond on N, backed by two Si, at H170, 3.3 Å into the amorphous Si₃N₄ from interface 1, the metal face, (0001), of Al₀.₂₅Ga₀.₇₅N under Si₃N₄", "note": "At mid-gap HSE06 has the charge −1 when bare, and 0 with the passivant. Bare: In HSE06's charge −1 every held start rebonded, so that the defect left the site at which it was made, or spread into the glass. A level to a charge that stayed includes that rearrangement, which needn't be undone when the carrier returns.", "HSE06": -1.57, "HISS": -1.58, "r²SCAN": -1.37}, {"member": "a dangling bond on N, backed by two Si, at H172, 3.4 Å into the amorphous Si₃N₄ from interface 2, the N face, (000-1), of Al₀.₂₅Ga₀.₇₅N under Si₃N₄", "note": "At the valence edge the capped site is only metastable, as HSE06 puts it 1.62 eV over the bare defect and a separate proton. The energies given are the capped site's, and no form with the H as a proton beside the bare defect is counted. Bare: In HSE06's charge +1 every held start rebonded, so that the defect left the site at which it was made, or spread into the glass. A level to a charge that stayed includes that rearrangement, which needn't be undone when the carrier returns. Bare: In HSE06's charge +1 the defect's rebonding has left Si221 short of a bond, about 4 Å away and 1.0 Å into the amorphous Si₃N₄ from interface 2, the N face, (000-1), of Al₀.₂₅Ga₀.₇₅N under Si₃N₄. A carrier on such an atom counts as staying at the defect, but the place given and the model of the images don't follow it there. ", "HSE06": -2.15, "HISS": -2.25, "r²SCAN": -1.93}, {"member": "a dangling bond on N, backed by two Si, at H176, 2.6 Å into the amorphous Si₃N₄ from interface 2, the N face, (000-1), of Al₀.₂₅Ga₀.₇₅N under Si₃N₄", "note": "At mid-gap HSE06 has the charge +1 when bare, and 0 with the passivant. At the valence edge the capped site is only metastable, as HSE06 puts it 2.54 eV over the bare defect and a separate proton. The energies given are the capped site's, and no form with the H as a proton beside the bare defect is counted.", "HSE06": -1.64, "HISS": -1.84, "r²SCAN": -1.76}, {"member": "a dangling bond on N, backed by two Si, at H178, 5.3 Å into the amorphous Si₃N₄ from interface 1, the metal face, (0001), of Al₀.₂₅Ga₀.₇₅N under Si₃N₄", "note": "At mid-gap HSE06 has the charge +1 when bare, and 0 with the passivant. At the valence edge the capped site is only metastable, as HSE06 puts it 1.92 eV over the bare defect and a separate proton. The energies given are the capped site's, and no form with the H as a proton beside the bare defect is counted.", "HSE06": -2.06, "HISS": -2.16, "r²SCAN": -2.02}, {"member": "a dangling bond on N, backed by two Si, at H180, 4.6 Å into the amorphous Si₃N₄ from interface 2, the N face, (000-1), of Al₀.₂₅Ga₀.₇₅N under Si₃N₄", "note": "At mid-gap HSE06 has the charge −1 when bare, and 0 with the passivant. Bare: In HSE06's charge +1 every held start rebonded, so that the defect left the site at which it was made, or spread into the glass. A level to a charge that stayed includes that rearrangement, which needn't be undone when the carrier returns.", "HSE06": -2.21, "HISS": -2.26, "r²SCAN": -1.93}, {"member": "a dangling bond on N, backed by two Si, at H182, 5.4 Å into the amorphous Si₃N₄ from interface 1, the metal face, (0001), of Al₀.₂₅Ga₀.₇₅N under Si₃N₄", "note": "At the valence edge the capped site is only metastable, as HSE06 puts it 1.37 eV over the bare defect and a separate proton. The energies given are the capped site's, and no form with the H as a proton beside the bare defect is counted. With the passivant: r²SCAN has charge +1 lowest in part or all of the gap, and no HSE06 run of it stayed at the defect. So the other functionals' lowest held charges may not be the stable ones.", "HSE06": -2.5, "HISS": -2.63, "r²SCAN": -2.3}, {"member": "a dangling bond on N, backed by two Si, at H184, 1.8 Å into the amorphous Si₃N₄ from interface 2, the N face, (000-1), of Al₀.₂₅Ga₀.₇₅N under Si₃N₄", "note": "At mid-gap HSE06 has the charge −1 when bare, and 0 with the passivant.", "HSE06": -2.25, "HISS": -2.31, "r²SCAN": -2.01}, {"member": "a dangling bond on N, backed by two Si, at H186, 2.8 Å into the amorphous Si₃N₄ from interface 1, the metal face, (0001), of Al₀.₂₅Ga₀.₇₅N under Si₃N₄", "note": "At mid-gap HSE06 has the charge −1 when bare, and 0 with the passivant. ", "HSE06": -2.18, "HISS": -2.31, "r²SCAN": -1.94}, {"member": "a dangling bond on Si, backed by three N, at H166, 5.1 Å into the amorphous Si₃N₄ from interface 2, the N face, (000-1), of Al₀.₂₅Ga₀.₇₅N under Si₃N₄", "note": "At the valence edge the capped site is only metastable, as HSE06 puts it 2.43 eV over the bare defect and a separate proton. The energies given are the capped site's, and no form with the H as a proton beside the bare defect is counted.", "HSE06": -1.73, "HISS": -1.83, "r²SCAN": -1.69}, {"member": "a dangling bond on Si, backed by three N, at H168, 1.0 Å into the amorphous Si₃N₄ from interface 2, the N face, (000-1), of Al₀.₂₅Ga₀.₇₅N under Si₃N₄", "note": "At mid-gap HSE06 has the charge +1 when bare, and 0 with the passivant. At the valence edge the capped site is only metastable, as HSE06 puts it 3.88 eV over the bare defect and a separate proton. The energies given are the capped site's, and no form with the H as a proton beside the bare defect is counted.", "HSE06": -0.3, "HISS": -0.49, "r²SCAN": -0.53}], "agreement": {"margin": 0.05, "all methods": {"on_each_member's_sign": {"agree": 20, "disagree": 0, "too_close_to_tell": 1}, "on_each_pair's_order": {"agree": 180, "disagree": 8, "too_close_to_tell": 22}}, "HISS against HSE06": {"on_each_member's_sign": {"agree": 20, "disagree": 0, "too_close_to_tell": 1}, "on_each_pair's_order": {"agree": 189, "disagree": 0, "too_close_to_tell": 21}, "mean_difference": -0.0862, "mean_absolute_difference_as_percent_of_the_mean_size": 5.1, "mean_absolute_difference_in_changes_between_members_as_percent_of_their_mean_size": 7.2}, "r²SCAN against HSE06": {"on_each_member's_sign": {"agree": 20, "disagree": 0, "too_close_to_tell": 1}, "on_each_pair's_order": {"agree": 185, "disagree": 8, "too_close_to_tell": 17}, "mean_difference": 0.126, "mean_absolute_difference_as_percent_of_the_mean_size": 12.4, "mean_absolute_difference_in_changes_between_members_as_percent_of_their_mean_size": 23.0}}}]}